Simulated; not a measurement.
{"formula": "SiP", "space_group": "Cmc2_1", "property": "a U for most anions' p and metals' d shells, and the gap", "method": {"name": "ACBN0, starting from the crystal as relaxed in r²SCAN+rVV10", "program": "Octopus 16.4; Quantum ESPRESSO 7.5", "run_in": "PBEsol+U by ACBN0", "as_run": ["Octopus calculated a U, less its J, for each shell below, from its own orbitals and occupations by ACBN0, self-consistently in PBEsol, without spin or spin–orbit coupling and with no atom moved."], "by_quantity": ["band gap: PBEsol with ACBN0's U's"], "in_general": "ACBN0 gives most anions' p shells and most metals' filled or filling d shells a U, from their Hartree–Fock energy, self-consistently in PBEsol without spin–orbit coupling. Its orbitals aren't orthogonalised, which can change gaps by 1 eV. A magnet starts from its ground state's order, and its orbitals' states aren't searched. On 67 crystals, four magnetic, our tests missed measured gaps by 0.5 eV on average, and by up to 2.4. Octopus calculates the U's and the bands, and Quantum ESPRESSO checks the gap with the same U's. Our own scripts read the gaps from them."}, "notes": ["Octopus calculated a U, less its J, for each shell below, from its own orbitals and occupations by ACBN0, self-consistently in PBEsol, without spin or spin–orbit coupling and with no atom moved.", "The band edges were sought on the k-mesh, and at the ground state's own edges and nearest valleys."], "values": {"band_gap_by_ACBN0_in_eV": 1.31, "mean_U_of_the_most_electronegative_anion's_p_shell_by_ACBN0_in_eV": 2.4}, "structure": {"cell": {"a": 3.518, "b": 20.508, "c": 13.827}, "sites": [["Si", "4a", 0, 0.0599, 0], ["Si", "4a", 0, 0.1707, 0.0416], ["Si", "4a", 0, 0.2021, 0.6129], ["Si", "4a", 0, 0.205, 0.4438], ["Si", "4a", 0, 0.4326, 0.9288], ["Si", "4a", 0, 0.4356, 0.0981], ["P", "4a", 0, 0.0004, 0.6401], ["P", "4a", 0, 0.1138, 0.3521], ["P", "4a", 0, 0.2311, 0.9018], ["P", "4a", 0, 0.3106, 0.6423], ["P", "4a", 0, 0.3444, 0.1897], ["P", "4a", 0, 0.4589, 0.3993]], "relaxed_in": "r²SCAN+rVV10", "starting_structure": "a measured one from the Crystallography Open Database"}, "notes_on_the_results": {"notes": ["Hubbard U: P1 3p 2.42, P2 3p 2.49, P3 3p 2.43, P4 3p 2.38, P5 3p 2.46 and P6 3p 2.39 eV. No other shell gets one. A state counts towards a U by its share on that shell, so the U is smaller, often by half, where the shell's band mixes with another.", "Band gap: those U's give 1.31 eV (Quantum ESPRESSO, which checks it, gives 1.31 eV). It is indirect, and the least direct one is 1.46 eV. In plain PBEsol, on the same structure, the gap is 1.12 eV."]}, "run_times": {"this_calculation": ["Octopus, PBEsol ACBN0 self-consistent DFT+U ground state with a second run without U (24 atoms, 16 k-points, 22×62×82 real-space grid): 35 min on 16 vCPUs (AMD EPYC)."]}}